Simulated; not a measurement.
{"material": "amorphous Ga₇₅Ge₂₅ oxide", "nominal_atomic_percent": {"Ga": 28.57, "Ge": 9.52, "O": 61.9}, "how_its_cells_were_made": "The learned potential PET-MAD-S 1.6 cooled 6 melts of about 98 atoms (starting temperature 3200 to 3800 K) at 71 to 83 K/ps, with its pressure corrected to DFT's, to 45% of their starting temperature, and then to 300 K in a few ps. VASP, in r²SCAN+rVV10 without spin, then relaxed each glass's atoms and volume at 0 K. Springs kept the hot anions from pairing. So fast a quench leaves more disorder than a real glass has, and the composition may really crystallise or unmix.", "cell": "Number 4 of 6. One cell's values scatter about the glass's.", "atoms_in_the_cell": {"Ga": 28, "Ge": 9, "O": 60}, "structure": {"method": "A learned potential's quench, last relaxed in r²SCAN+rVV10 by our DFT code.", "cubic_cell_side_angstrom": 10.622, "positions_angstrom": {"Ga": [[3.03, 5.3, 7.65], [4.78, 0.86, 2.07], [8.12, 7.7, 2.58], [1.72, 1.9, 1.4], [9.28, 8.1, 5.47], [7.45, 5.12, 0.58], [0.13, 3.05, 4.15], [3.32, 7.5, 0.24], [5.42, 0.4, 5.14], [6.76, 2.6, 6.62], [4.38, 2.13, 8.1], [0.55, 7.53, 7.62], [9.28, 2.8, 8.25], [5.51, 6.81, 9.08], [7.87, 1.83, 3.05], [10.35, 8.49, 10.61], [9.83, 10.22, 2.6], [8.83, 5.11, 3.59], [8.84, 0.56, 5.42], [10.25, 5.03, 6.73], [4.66, 7.77, 6.19], [10.05, 10.33, 7.99], [8.78, 6.01, 8.84], [3.74, 5.73, 4.32], [9.64, 1.01, 0.08], [2.01, 9.67, 1.71], [1.47, 2.37, 7.59], [6.84, 9.16, 7.36]], "Ge": [[5.25, 9.94, 10.06], [1.05, 9.79, 5.07], [5.83, 3.51, 3.8], [2.58, 1.72, 4.65], [6.53, 2.56, 9.82], [4.9, 8.57, 2.99], [2.67, 4.89, 1.7], [10.48, 4.27, 0.84], [2.73, 9.86, 8.12]], "O": [[3.95, 5.93, 6.15], [3.28, 8.64, 7.05], [4.86, 10.25, 3.53], [5.78, 10.42, 1.0], [4.25, 2.01, 4.44], [3.48, 9.95, 9.68], [2.6, 0.01, 5.14], [3.83, 6.01, 1.11], [0.51, 0.24, 1.19], [9.0, 9.59, 4.24], [6.38, 3.7, 0.48], [6.53, 10.01, 8.9], [1.2, 5.35, 0.74], [7.15, 6.26, 9.74], [5.81, 9.33, 5.84], [3.52, 8.56, 1.91], [2.96, 3.25, 1.22], [6.38, 8.02, 2.41], [6.07, 3.8, 5.5], [1.03, 9.26, 8.23], [9.52, 9.96, 9.78], [8.18, 5.95, 1.98], [8.64, 6.91, 4.21], [9.48, 6.83, 6.92], [10.14, 7.2, 9.31], [0.92, 9.63, 3.32], [8.6, 4.55, 7.73], [9.16, 4.72, 10.41], [1.57, 8.37, 0.38], [0.03, 0.22, 6.09], [6.09, 7.42, 7.44], [5.05, 8.12, 10.3], [8.44, 1.87, 6.83], [3.08, 3.46, 7.92], [3.03, 0.61, 1.61], [8.63, 9.47, 6.89], [6.1, 3.3, 8.27], [3.75, 6.28, 9.02], [1.5, 2.66, 5.68], [0.0, 1.37, 8.56], [7.62, 3.69, 3.38], [9.44, 8.59, 1.64], [5.09, 1.49, 9.76], [4.3, 7.57, 4.32], [0.22, 2.59, 0.4], [4.93, 4.84, 3.24], [8.62, 0.79, 1.71], [2.25, 5.2, 3.41], [7.14, 1.04, 4.68], [0.58, 8.22, 5.7], [0.26, 3.7, 7.88], [1.51, 2.11, 3.28], [9.56, 1.63, 4.01], [5.41, 1.27, 6.8], [1.33, 5.94, 7.24], [8.25, 2.05, 9.71], [9.97, 4.48, 5.02], [2.76, 0.97, 7.75], [5.96, 2.14, 2.6], [10.12, 4.08, 2.56]]}}, "density": {"method": "The volume that VASP's r²SCAN+rVV10 gave after the learned potential's quench.", "known_error": "It was 4% from the measured density (root mean square) in 45 oxide glasses and dense films.", "g_per_cm3": 4.94}, "thermal_conductivity": {"method": "Calculated by the harmonic theory of Allen and Feldman, in r²SCAN+rVV10 without spin, by our plane-wave PAW DFT code. That relaxed the cell's atoms again at its volume, to 0.003 eV/Å, and found its force constants by perturbation theory, at 500 eV and Γ. They were interpolated to 4×4×4 wavevectors, with the long-ranged forces of the Born charges. A mode's diffusivity sums its couplings to the others by the heat flux, and we gave that sum's delta function a Gaussian's standard deviation of 1.2 meV, which is four spacings of the lower half of the modes. The modes have Bose–Einstein statistics, and the structure is frozen at every temperature. Anharmonicity, the long free paths of sound waves, any electrons' heat and a film's interfaces are left out.", "known_error": "It usually reads low, and it failed its check on films. For about 55 bulk oxide glasses at room temperature, it gave a median 0.8 of the measured value, and 0.65 to 1.1 for eight in ten. About a quarter of those were measured as diffusivities, which we multiplied by our own heat capacities. For 19 oxide and nitride films the median was 0.8 too, but that range was 0.5 to 1.6, and it predicted the changes between one laboratory's films no better than assuming none. In–Zn and In–Ga–Zn oxides read 0.45 to 0.75, and no oxide of Hf or Zr could be checked. Other temperatures are nearly unchecked, and the cold values can be much lower still, as Si₃N₄'s was at 100 K.", "at_300_k_w_per_m_k": 0.831, "along_x_y_and_z_at_300_k_w_per_m_k": [0.827, 0.854, 0.811], "by_temperature_w_per_m_k": {"100 K": 0.457, "150 K": 0.611, "200 K": 0.712, "250 K": 0.782, "300 K": 0.831, "400 K": 0.893, "500 K": 0.927, "600 K": 0.948}}, "dielectric_response": {"method": "Perturbation theory in r²SCAN+rVV10 by our DFT code, on a shifted 2×2×2 mesh, with the ions' part from the harmonic modes at Γ. One soft mode can dominate that part in a cell.", "known_error": "These weren't themselves checked against measurements. In 356 oxide cells both constants were a median 2% above those of a method in VASP, whose static constant erred by about 25% against measured oxides. That one was 1.6 to 1.8 times too high for five of nine films with much La or Zr, and only 0.4 to 0.6 of the four highest measured constants, those of Nb₂O₅, SrTa₂O₆, LaLuO₃ and a bismuth borate.", "electronic_dielectric_constant": 3.39, "static_dielectric_constant": 10.4, "mean_born_charges_e": {"Ga": 2.99, "Ge": 3.35, "O": -1.9}}, "run_times": ["r²SCAN+rVV10 relaxation, perturbation theory with a field and Allen–Feldman sums in our DFT code (97 atoms): 487 s on 16 vCPUs (AMD EPYC)."]}